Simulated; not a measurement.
{"formula": "LiAgSb2Se4", "space_group": "P2/m", "property": "effective masses", "method": {"name": "r²SCAN without spin–orbit coupling or phonons, as the bare bands' conductivity masses, averaged over each edge's carriers at 300 K", "program": "The DFT code and BoltzTraP2 26.3.1"}, "notes": ["A carrier's mass is the harmonic mean over directions.", "The distance to the next band is the least at one k-point, among the states within 0.1 eV of the edge.", "Spin–orbit coupling on its heavy atoms can change the masses markedly.", "Coordinates of k are in the reciprocal axes of the conventional cell.", "The remaining notes are on the crystal's structure and ground state.", "r²SCAN puts Cu's and Ag's filled d levels too high, so such a compound's gap is typically 0.6 to 1.1 eV too narrow, and can close."], "caution": "Some of these results are doubtful; see the notes after them.", "structure": {"cell": {"a": 7.004, "b": 4.071, "c": 7.05, "beta": 109.84}, "sites": [["Li", "1a", 0, 0, 0], ["Ag", "1f", 0, 0.5, 0.5], ["Sb", "1e", 0.5, 0.5, 0], ["Sb", "1g", 0.5, 0, 0.5], ["Se", "2m", 0.2448, 0, 0.7485], ["Se", "2n", 0.2452, 0.5, 0.2464]], "relaxed_in": "r²SCAN", "starting_structure": "a calculated one from the Alexandria database"}, "values": {"electron_mass_mₑ": 0.18, "electron_masses_by_direction_mₑ": {"along b": 0.14, "along c": 0.15, "normal to the bc plane": 0.4}, "electron_density_of_states_mass_mₑ": 0.19, "effective_density_of_conduction_states_at_300_K_per_cm3": 2.1e+18, "conduction_bottom_at": "zone-boundary point k = (0.5, 0, 0)", "distance_to_the_next_conduction_band_eV": 0.59, "hole_mass_mₑ": 0.28, "hole_masses_by_direction_mₑ": {"at 2° from [10−1]": 0.12, "at 2° from [101]": 0.69, "along b": 1.3}, "hole_density_of_states_mass_mₑ": 0.49, "effective_density_of_valence_states_at_300_K_per_cm3": 8.6e+18, "valence_top_at": "zone-boundary point k = (0, 0.5, 0)", "distance_to_the_next_valence_band_eV": 0.68}, "ground_state": {"method": "r²SCAN", "program": "dft", "energy_above_hull_meV_per_atom": 27, "magnetic_order": "none"}, "notes_on_the_results": {"notes": ["The gap of these bands, 0.13 eV, is well under HSE06's with spin–orbit coupling, 0.31, so a light band's mass is probably too light."], "on_the_method": {"known_error": "These bands' gap is far from HSE06's, which our tests don't cover, and a light band's mass can then be off by a factor of two or more."}}, "run_times": {"this_property": ["r²SCAN single point with band energies, 2 runs (8 atoms, 120 k-points): 15 s (bands at 12 k-points) and 23 s (bands at 78 k-points) on 4 vCPUs (Intel Xeon).", "r²SCAN single point with band energies, 4 runs (8 atoms, 120 k-points): from 12 s (bands at 285 k-points) to 23 s (bands at 320 k-points) on 16 vCPUs (Intel Xeon), summing to 59 s.", "BoltzTraP2, band interpolation and Boltzmann transport (8 atoms, 2 bands, 595 irreducible k-points): 24 s on 4 vCPUs (AMD EPYC).", "Together these used 20 vCPU-minutes."]}}